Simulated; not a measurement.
{"formula": "CaNiMnO(PO4)2", "space_group": "Pnma", "property": "magnetic ground state among collinear orders", "method": {"name": "r²SCAN+U (U = 2.4 eV on Ni and 1.7 eV on Mn)", "program": "dft", "known_error": "On oxides and halides with a U in our tests, it told rightly whether a magnet has a net moment or is an antiferromagnet in 158 of 184, missed measured ordered moments by 0.3 μB on average, and gave an order to 10 of 11 that really have none. Its competing phases and elements may have used any of our builds. Put on one zero, their energies agreed within 0.13 meV per atom in nine of ten, but about one magnetic run in fifty ended in another state."}, "notes": ["The moments are spins alone, and a site's is that within a sphere whose radius is about 0.4 of its atom's shortest bond.", "A label such as O2 counts that element's sites, in the structure's order.", "In our tests on oxides, the gap in r²SCAN with a U missed measured ones by 0.5 eV on average, and was about as often too wide as too narrow."], "caution": "Some of these results are doubtful; see the notes after them.", "structure": {"cell": {"a": 14.046, "b": 6.343, "c": 7.271}, "sites": [["Ca", "4c", 0.2162, 0.25, 0.1119], ["Ni", "4a", 0, 0, 0], ["Mn", "4c", 0.1182, 0.25, 0.6549], ["P", "4c", 0.3043, 0.25, 0.5977], ["P", "4c", 0.439, 0.25, 0.139], ["O", "4c", 0.0029, 0.25, 0.5285], ["O", "4c", 0.061, 0.25, 0.8654], ["O", "4c", 0.2244, 0.25, 0.4492], ["O", "4c", 0.2399, 0.25, 0.7753], ["O", "4c", 0.4959, 0.25, 0.3173], ["O", "8d", 0.1305, 0.5588, 0.6335], ["O", "8d", 0.1348, 0.5535, 0.0939]], "relaxed_in": "r²SCAN+U (U = 2.4 eV on Ni and 1.7 eV on Mn)", "starting_structure": "a calculated one from the Materials Project"}, "values": {"magnetic_order": "ferrimagnetic", "kind_of_order_is_decided_in_this_method": false, "net_moment_μB_per_formula_unit": 1.0, "magnetisation_T": 0.072, "site_moments_μB": {"Ni": -1.7, "Mn": 2.35, "O2": 0.03, "O5": -0.05}, "list_of_orders": [{"order": "spins opposed in none of the Ni–Ni pairs at 3.17 Å, all of the Mn–Ni pairs at 3.42 Å, all of the Mn–Mn pairs at 5.11 Å and half of the Mn–Ni pairs at 5.71 Å", "energy_meV_per_magnetic_atom": -39}, {"order": "the ground state's order (spins opposed in none of the Ni–Ni pairs at 3.17 Å, all of the Mn–Ni pairs at 3.42 Å, none of the Mn–Mn pairs at 5.11 Å and all of the Mn–Ni pairs at 5.71 Å)", "energy_meV_per_magnetic_atom": -39}, {"order": "spins opposed in none of the Ni–Ni pairs at 3.17 Å, all of the Mn–Ni pairs at 3.42 Å, none of the Mn–Mn pairs at 5.11 Å and none of the Mn–Ni pairs at 5.71 Å", "energy_meV_per_magnetic_atom": -38}, {"order": "spins opposed in all of the Ni–Ni pairs at 3.17 Å, half of the Mn–Ni pairs at 3.42 Å, all of the Mn–Mn pairs at 5.11 Å and half of the Mn–Ni pairs at 5.71 Å", "energy_meV_per_magnetic_atom": -24}, {"order": "parallel spins", "energy_meV_per_magnetic_atom": 0}]}, "ground_state": {"method": "r²SCAN+U", "program": "dft", "energy_above_hull_meV_per_atom": 22}, "notes_on_the_results": {"notes": ["By their coarse meshes of k-points, the list's energies can be several meV off.", "The magnetic order is undecided, since the lowest states are too close to rank with confidence. One of them has opposed spins and no net moment, and the values are for another. Spins are parallel out to 3.17 Å, and opposed in all of the Mn–Ni pairs at 3.40 Å.", "No state is clearly lower than this one, of those found from 36 collinear starts. The list's distances and energies, per Ni or Mn atom, are from rougher runs with fewer k-points, on the structure relaxed from parallel spins. With the two compared states relaxed and with the full k-points, this state lies 42 meV per Ni or Mn atom below parallel spins. The gap depends on the order: in r²SCAN+U and on the same k-points, another state, with opposed spins and no net moment, has a gap that is 0.18 eV wider. The list leaves out further states, from −31 up."]}}